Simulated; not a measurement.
{"material": "amorphous SiO₂/largely crystalline HfO₂ with an oxide layer of 75% Gd and 25% B", "family": "dipole layers between amorphous silica and largely crystalline hafnia", "design": {"dopant": "B", "codopant": "Gd", "share": 75}, "added_cations_1e14_per_cm2": {"B": 1.81, "Gd": 5.44}, "method": "Learned potentials made this structure. NEP89 quenched the two films, and PET-MAD relaxed them, and then, with every mass set to 25 u, melted the middle of the stack at 5000 K, held it at 3200 K for 4.5 ps, cooled it to 1400 K in 9 ps and then to 100 K, and relaxed it. r²SCAN in VASP at 420 eV (PAW, Γ point, dipole correction) then relaxed it for up to 12 steps, towards 0.12 eV/Å. Atoms tagged 0 stayed where the potentials put them, and those tagged 2 moved as one body. A threshold shift is the vacuum step of a blank, which is the same stack with a layer of HfO₂, less this stack's. The learned potential is poor for open 4f shells, so it melted Y in place of Gd, and only the DFT relaxation tells the two apart. There Gd is trivalent, with its 4f electrons held in the core, so their levels are left out of the gap. Our DFT code has no PAW file of Eu, Gd or Yb with 4f in the core, so VASP calculated these cells. The undoped ones are our DFT code's.", "check_against_measurements": "This method missed its check: for six elements, differences between mean shifts were 0.32 V off, where 0.25 was allowed and predicting no change gives 0.44. That supports a large change's direction, and not its size. The other quantities are unchecked. No measured shift was compared for B. Measured with Gd alone, in other stacks: about −0.35 V from a cap of unknown dose, though +0.11 V without the gate's silicon overlayer (Caraveo-Frescas et al., Applied Physics Letters, 2012).", "limits": "There is no silicon channel, gate metal or fixed charge, and the layer was put at the interface by hand. The potentials have no explicit long-range electrostatics. PET-MAD's energies favour large dipoles more than r²SCAN's do, so it probably exaggerates differences between layers. The slab's free faces can set its gap. The melt's height is fixed by an assumed volume for each oxide, which the added thickness mostly repeats.", "note": "This is one small glass. Its step scatters from glass to glass by 0.6 to 1.2 V, depending on the layer, so only the mean of many is a prediction. A state's shares are of its weight inside VASP's PAW spheres, and another division would give other shares.", "zero_of_the_shifts": "The blank only adds HfO₂ to HfO₂, which should shift nothing, yet its vacuum step lies 0.26 ± 0.05 V from that of the stack with no layer, for an unknown cause. So the zero of these shifts is unsure by about that much, and those from the blank were mostly more negative than the measured ones.", "threshold_shift_of_all_cells_V": {"mean": -0.361, "standard_error": 0.087, "cells": 128, "mean_from_the_stack_with_no_layer": -0.096}, "r2SCAN": {"vacuum_step_hafnia_less_silica_eV": -1.507, "slab_gap_eV": 3.951, "highest_filled_state_shares": {"O": 0.92, "Si": 0.0, "Hf": 0.02, "Gd": 0.05, "B": 0.0}, "lowest_empty_state_shares": {"O": 0.22, "Si": 0.0, "Hf": 0.77, "Gd": 0.01, "B": 0.0}, "threshold_shift_V": -0.115, "largest_force_left_eV_per_angstrom": 0.07, "dopants": {"B": {"effective_coordination_number": 2.87, "oxygen_bond_angstrom": 1.378, "share_of_its_oxygens_on_Si": 0.0, "share_of_its_oxygens_on_Hf": 0.83}, "Gd": {"effective_coordination_number": 5.18, "oxygen_bond_angstrom": 2.291, "share_of_its_oxygens_on_Si": 0.22, "share_of_its_oxygens_on_Hf": 0.78}}, "Si_O_Si_bridges": 43, "oxygens_on_one_Si": 10, "O_O_bonds": 0}, "structure_from_the_learned_potentials": {"cell_angstrom": [10.5, 10.5, 29.0], "elements": "O Si O Si O O O Si Si Si Si O O O O O O O Si O O O O O O O O Si Si O O O Si Si Si Si O O O O O Si O Si Si O O Si O O O Si Si Si O O Si O O O O O O O O O O Si Si O O Si O O O O Hf O Hf O Hf O O O O O O O Hf O O O O Hf O Hf Hf Hf Hf Hf O O O O O O O O Hf Hf O O O O O O O O Hf Hf O O Hf O Hf O O Hf O Hf O Hf O O Hf O Hf O Hf Hf O Hf O O Gd O O O O O O Gd Gd O O O O Gd O Gd Gd O B B", "tags": "11100011011101111000110011011101001011001111000111100000000100000100000112211211111112122112122122112222121111211122211212222222211211212212112211111111111111111111", "positions_angstrom": [[9.371, 7.041, 12.099], [6.405, 2.387, 11.649], [8.656, 1.117, 10.139], [8.991, 2.382, 6.48], [5.299, 9.043, 7.38], [9.316, 6.219, 5.394], [5.39, 3.245, 12.483], [1.637, 1.778, 12.088], [4.609, 7.704, 7.962], [2.084, 4.593, 11.661], [9.029, 1.557, 11.654], [0.071, 1.937, 11.69], [9.418, 9.768, 7.742], [1.703, 0.86, 13.381], [6.962, 5.619, 9.823], [3.127, 5.544, 12.365], [4.365, 5.146, 9.666], [3.86, 3.095, 8.268], [1.38, 1.75, 6.839], [6.755, 5.609, 5.387], [5.624, 2.524, 16.136], [4.936, 7.59, 9.564], [10.026, 8.776, 5.393], [5.055, 3.831, 6.128], [7.986, 2.711, 12.133], [0.744, 9.103, 12.277], [8.08, 2.36, 7.834], [5.464, 6.172, 10.269], [1.212, 0.8, 14.904], [1.159, 7.087, 10.644], [10.437, 7.407, 7.592], [8.714, 0.322, 12.768], [5.292, 5.45, 6.06], [2.692, 6.386, 6.411], [2.475, 0.534, 9.433], [8.342, 5.941, 9.02], [6.472, 2.536, 10.012], [9.616, 5.532, 9.905], [0.071, 2.704, 6.753], [8.96, 0.892, 5.776], [2.075, 4.262, 10.037], [7.039, 10.361, 12.995], [0.525, 4.977, 12.025], [0.943, 8.698, 10.74], [9.948, 10.167, 6.244], [8.339, 5.241, 7.579], [8.464, 3.611, 5.561], [7.461, 1.585, 9.121], [2.961, 3.528, 15.273], [1.881, 9.554, 9.762], [6.29, 0.73, 11.86], [4.161, 2.634, 6.746], [5.199, 0.071, 7.894], [8.218, 5.172, 5.96], [0.951, 0.298, 6.241], [2.693, 2.35, 6.074], [10.4, 7.28, 5.961], [2.547, 5.174, 7.504], [3.906, 0.121, 8.873], [9.991, 8.892, 10.051], [8.208, 7.57, 8.861], [5.4, 6.366, 7.427], [3.919, 6.022, 5.377], [6.625, 0.3, 8.602], [1.715, 1.569, 8.403], [2.525, 1.247, 10.869], [4.995, 1.237, 6.768], [9.597, 8.398, 8.592], [3.162, 4.442, 8.832], [3.12, 7.67, 7.305], [1.366, 6.71, 5.56], [10.39, 6.183, 11.176], [6.15, 6.251, 19.79], [1.915, 9.682, 23.619], [1.916, 6.184, 23.623], [9.791, 8.592, 17.657], [9.544, 0.187, 16.783], [1.913, 2.681, 23.619], [9.603, 8.861, 13.374], [0.515, 6.016, 19.92], [1.158, 0.96, 19.288], [4.157, 4.192, 17.79], [0.571, 2.845, 19.97], [3.502, 6.237, 19.338], [5.856, 2.434, 20.036], [4.32, 4.434, 21.609], [9.537, 0.998, 18.673], [9.57, 4.44, 21.608], [3.066, 7.932, 23.194], [5.347, 9.559, 20.049], [0.407, 9.738, 20.084], [9.573, 7.932, 21.61], [1.543, 6.198, 15.256], [3.062, 0.932, 23.192], [6.841, 0.934, 21.806], [4.656, 6.125, 17.661], [0.48, 9.682, 22.089], [5.731, 6.184, 22.094], [3.658, 8.25, 19.669], [0.072, 7.947, 19.31], [9.567, 0.938, 21.607], [1.595, 4.434, 21.805], [9.606, 9.686, 23.557], [9.604, 2.686, 23.559], [7.85, 9.555, 16.416], [9.608, 6.184, 23.565], [2.603, 8.288, 15.663], [8.216, 3.441, 18.81], [2.816, 9.571, 17.094], [9.898, 4.588, 18.86], [6.845, 4.435, 21.803], [8.551, 6.387, 19.022], [2.641, 0.682, 15.713], [4.419, 8.206, 17.822], [4.316, 0.933, 21.609], [7.167, 6.183, 23.622], [4.357, 9.685, 23.567], [6.742, 5.961, 17.544], [3.724, 2.465, 16.706], [8.312, 0.934, 23.191], [8.168, 1.687, 16.289], [4.357, 6.181, 23.562], [8.316, 7.933, 23.193], [1.6, 7.933, 21.803], [3.063, 4.431, 23.193], [7.164, 2.686, 23.62], [6.847, 7.932, 21.805], [5.727, 2.685, 22.093], [7.166, 9.682, 23.62], [4.768, 0.836, 19.365], [2.951, 10.182, 19.362], [5.728, 9.682, 22.094], [2.987, 2.086, 18.76], [4.535, 0.42, 17.282], [0.477, 2.684, 22.09], [9.353, 4.973, 16.811], [8.314, 4.434, 23.193], [1.591, 0.933, 21.802], [6.477, 0.572, 16.337], [0.479, 6.185, 22.093], [1.057, 0.107, 17.503], [7.908, 1.713, 19.676], [4.322, 7.939, 21.612], [4.354, 2.683, 23.561], [7.418, 3.865, 16.369], [1.865, 8.12, 18.52], [7.436, 8.788, 12.908], [8.992, 7.443, 14.605], [6.708, 5.168, 14.692], [3.888, 6.271, 15.783], [1.146, 4.254, 17.883], [2.654, 4.238, 19.546], [7.405, 6.482, 13.082], [0.325, 1.986, 15.562], [0.058, 10.039, 14.949], [2.261, 3.195, 12.492], [6.356, 0.208, 14.388], [8.455, 7.293, 16.625], [5.656, 6.297, 11.877], [4.417, 4.646, 13.794], [0.861, 4.261, 15.75], [6.774, 0.703, 18.483], [7.173, 6.184, 18.946], [2.629, 6.917, 15.541]]}, "structure_after_r2SCAN": {"cell_angstrom": [10.5, 10.5, 29.0], "elements": "O Si O Si O O O Si Si Si Si O O O O O O O Si O O O O O O O O Si Si O O O Si Si Si Si O O O O O Si O Si Si O O Si O O O Si Si Si O O Si O O O O O O O O O O Si Si O O Si O O O O Hf O Hf O Hf O O O O O O O Hf O O O O Hf O Hf Hf Hf Hf Hf O O O O O O O O Hf Hf O O O O O O O O Hf Hf O O Hf O Hf O O Hf O Hf O Hf O O Hf O Hf O Hf Hf O Hf O O Gd O O O O O O Gd Gd O O O O Gd O Gd Gd O B B", "tags": "11100011011101111000110011011101001011001111000111100000000100000100000112211211111112122112122122112222121111211122211212222222211211212212112211111111111111111111", "positions_angstrom": [[9.458, 7.073, 11.974], [6.441, 2.324, 11.625], [8.695, 1.092, 10.102], [8.991, 2.382, 6.48], [5.299, 9.043, 7.38], [9.316, 6.219, 5.394], [5.422, 3.178, 12.45], [1.69, 1.754, 12.065], [4.609, 7.704, 7.962], [2.085, 4.57, 11.641], [9.072, 1.497, 11.624], [0.114, 1.866, 11.686], [9.418, 9.768, 7.742], [1.846, 0.786, 13.304], [6.987, 5.646, 9.89], [3.134, 5.541, 12.29], [4.378, 5.134, 9.651], [3.86, 3.095, 8.268], [1.38, 1.75, 6.839], [6.755, 5.609, 5.387], [5.77, 2.402, 15.99], [4.927, 7.58, 9.568], [10.026, 8.776, 5.393], [5.055, 3.831, 6.128], [8.025, 2.643, 12.118], [0.846, 9.048, 12.238], [8.08, 2.36, 7.834], [5.447, 6.166, 10.282], [1.344, 0.724, 14.821], [1.212, 7.061, 10.524], [10.437, 7.407, 7.592], [8.756, 0.24, 12.706], [5.292, 5.45, 6.06], [2.692, 6.386, 6.411], [2.485, 0.547, 9.419], [8.342, 5.941, 9.02], [6.507, 2.527, 10.0], [9.636, 5.494, 9.857], [0.071, 2.704, 6.753], [8.96, 0.892, 5.776], [2.07, 4.237, 10.022], [7.082, 10.256, 12.906], [0.532, 4.98, 11.99], [0.996, 8.67, 10.692], [9.948, 10.167, 6.244], [8.339, 5.241, 7.579], [8.464, 3.611, 5.561], [7.483, 1.568, 9.108], [3.108, 3.479, 15.174], [1.887, 9.573, 9.724], [6.338, 0.662, 11.792], [4.161, 2.634, 6.746], [5.199, 0.071, 7.894], [8.218, 5.172, 5.96], [0.951, 0.298, 6.241], [2.693, 2.35, 6.074], [10.4, 7.28, 5.961], [2.547, 5.174, 7.504], [3.906, 0.121, 8.873], [10.023, 8.882, 10.044], [8.208, 7.57, 8.861], [5.4, 6.366, 7.427], [3.919, 6.022, 5.377], [6.625, 0.3, 8.602], [1.715, 1.569, 8.403], [2.582, 1.286, 10.832], [4.995, 1.237, 6.768], [9.597, 8.398, 8.592], [3.162, 4.442, 8.832], [3.12, 7.67, 7.305], [1.366, 6.71, 5.56], [10.451, 6.17, 11.084], [6.275, 6.164, 19.672], [2.077, 9.598, 23.44], [2.078, 6.1, 23.444], [9.902, 8.496, 17.552], [9.674, 0.071, 16.668], [2.075, 2.597, 23.44], [9.688, 8.802, 13.283], [0.682, 5.925, 19.76], [1.316, 0.864, 19.113], [4.346, 4.114, 17.619], [0.728, 2.746, 19.804], [3.658, 6.174, 19.163], [6.027, 2.342, 19.869], [4.482, 4.35, 21.43], [9.694, 0.892, 18.535], [9.732, 4.356, 21.429], [3.228, 7.848, 23.016], [5.504, 9.482, 19.89], [0.584, 9.647, 19.919], [9.735, 7.848, 21.431], [1.768, 6.156, 15.068], [3.224, 0.848, 23.013], [7.003, 0.85, 21.627], [4.817, 6.044, 17.524], [0.642, 9.598, 21.91], [5.893, 6.1, 21.915], [3.822, 8.172, 19.502], [0.264, 7.861, 19.152], [9.728, 0.854, 21.428], [1.757, 4.35, 21.626], [9.768, 9.602, 23.378], [9.766, 2.602, 23.38], [7.989, 9.46, 16.253], [9.77, 6.1, 23.386], [2.81, 8.263, 15.501], [8.407, 3.317, 18.67], [2.993, 9.512, 16.954], [10.051, 4.502, 18.705], [7.007, 4.351, 21.624], [8.681, 6.242, 18.936], [2.788, 0.633, 15.618], [4.596, 8.124, 17.678], [4.478, 0.849, 21.43], [7.329, 6.099, 23.443], [4.519, 9.601, 23.388], [6.88, 5.828, 17.448], [3.882, 2.388, 16.555], [8.474, 0.85, 23.012], [8.312, 1.562, 16.159], [4.519, 6.097, 23.384], [8.478, 7.849, 23.014], [1.762, 7.849, 21.624], [3.224, 4.347, 23.014], [7.326, 2.602, 23.441], [7.009, 7.848, 21.626], [5.889, 2.601, 21.914], [7.328, 9.598, 23.441], [4.933, 0.751, 19.203], [3.113, 10.097, 19.193], [5.89, 9.598, 21.915], [3.141, 1.991, 18.577], [4.703, 0.327, 17.147], [0.639, 2.6, 21.911], [9.501, 4.919, 16.696], [8.476, 4.35, 23.014], [1.753, 0.849, 21.624], [6.623, 0.472, 16.217], [0.641, 6.101, 21.914], [1.2, 0.001, 17.347], [8.081, 1.597, 19.534], [4.484, 7.855, 21.433], [4.516, 2.599, 23.382], [7.548, 3.765, 16.273], [2.033, 8.042, 18.346], [7.496, 8.694, 12.81], [9.132, 7.36, 14.472], [6.85, 5.149, 14.628], [4.084, 6.247, 15.657], [1.287, 4.19, 17.716], [2.801, 4.16, 19.391], [7.507, 6.385, 12.93], [0.466, 1.927, 15.448], [0.185, 9.971, 14.851], [2.228, 3.194, 12.508], [6.392, 0.078, 14.299], [8.537, 7.201, 16.487], [5.612, 6.249, 11.894], [4.498, 4.681, 13.719], [0.98, 4.22, 15.56], [6.942, 0.588, 18.352], [7.313, 6.058, 18.841], [2.832, 6.895, 15.379]]}, "run_times": ["melt and quench of 2 cells with the learned potential PET-MAD, 64 runs (164 atoms): 2,567 to 9,556 s each on 4 vCPUs (AMD EPYC, Intel Xeon).", "r²SCAN relaxation in VASP, 128 runs (164 atoms): 756 to 5,720 s each on 16 vCPUs (AMD EPYC, Intel Xeon).", "HSE06 single point in VASP, 4 runs (164 atoms): 1,456 to 2,248 s each on 16 vCPUs (AMD EPYC, Intel Xeon)."]}